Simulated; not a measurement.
{"formula": "LaTeCl", "space_group": "P4/nmm", "property": "Seebeck coefficient against doping and temperature", "of": {"carriers": "electrons"}, "method": {"name": "Boltzmann equation at a constant relaxation time, on HSE06's bands with spin–orbit coupling", "program": "The DFT code and BoltzTraP2 26.3.1", "known_error": "In our tests on 16 doped crystals with gaps under 1 eV in r²SCAN, it missed 66 measured coefficients by 20 μV/K in the median, and nine in ten by under 70. Our tests had bands that were fitted to HSE06's levels at fewer k-points. Our checks add no k-points between the lines that a note describes, so a value can occasionally be off by several times what they show, above all where many bands cross near an edge, as in a supercell."}, "notes": ["Each mass is that of one parabolic band with as many electrons and the same conductivity or Seebeck coefficient. Those are of the electrons alone, and count the undoped crystal's own among them.", "The values without an axis are for grains of all orientations side by side.", "While one sign of carrier conducts, the coefficient depends on how the relaxation time changes with energy, and not on its length. The second set of values has scattering in proportion to the density of states, which in doped crystals missed measurements by more, nearly always falling short, and sometimes had the wrong sign.", "The highest power factor is sought among the dopings of 10¹⁷ to 10²¹ per cm³ that give the coefficient the carriers' own sign, and leave the Fermi level within 0.5 eV of the gap.", "Doping only moves the Fermi level in the static crystal's bands, which is crude at 10²¹ per cm³. Phonon drag and polarons are left out, and whether the crystal can be so doped or so heated isn't calculated.", "The remaining notes are on the crystal's structure and ground state.", "With spin–orbit coupling a gap in r²SCAN+rVV10 is usually too narrow, so it needn't be nearer the real one than the gap without."], "caution": "Some of these results are doubtful; see the notes after them.", "structure": {"origin_choice": 2, "cell": {"a": 4.535, "c": 8.274}, "sites": [["La", "2c", 0.25, 0.25, 0.241], ["Te", "2c", 0.25, 0.25, 0.6389], ["Cl", "2a", 0.75, 0.25, 0]], "relaxed_in": "r²SCAN+rVV10", "starting_structure": "a calculated one from the Materials Project"}, "values": {"net_doping_per_cm3": [1e+18, 1e+19, 1e+20, 1e+21], "seebeck_coefficient_microvolt_per_K": {"300 K": [-378, -189, -56, null], "600 K": [-467, -273, -105, null], "900 K": [-487, -323, -144, null]}, "seebeck_coefficient_with_scattering_by_density_of_states_microvolt_per_K": {"300 K": [-334, -151, -35, null], "600 K": [-421, -228, -71, null], "900 K": [-460, -276, -102, null]}, "seebeck_coefficient_by_axis_microvolt_per_K": {"a": {"300 K": [-378, -189, -56, null], "600 K": [-467, -273, -106, null], "900 K": [-488, -324, -145, null]}, "c": {"300 K": [-378, -190, -56, null], "600 K": [-467, -272, -103, null], "900 K": [-483, -319, -136, null]}}, "conductivity_over_relaxation_time_1e18_per_ohm_m_s": {"300 K": [0.075, 0.74, 7.1, null], "600 K": [0.073, 0.73, 7.0, null], "900 K": [0.075, 0.71, 6.8, null]}, "conductivity_over_relaxation_time_by_axis_1e18_per_ohm_m_s": {"a": {"300 K": [0.094, 0.93, 8.9, null], "600 K": [0.091, 0.91, 8.8, null], "900 K": [0.095, 0.89, 8.6, null]}, "c": {"300 K": [0.037, 0.36, 3.5, null], "600 K": [0.036, 0.36, 3.4, null], "900 K": [0.037, 0.34, 3.3, null]}}, "undoped_seebeck_coefficient_microvolt_per_K": {"600 K": -179, "900 K": -150}, "undoped_seebeck_coefficient_with_scattering_by_density_of_states_microvolt_per_K": {"600 K": -559, "900 K": -431}, "undoped_seebeck_coefficient_by_axis_microvolt_per_K": {"a": {"600 K": -179, "900 K": -152}, "c": {"600 K": -180, "900 K": -139}}, "undoped_conductivity_over_relaxation_time_1e18_per_ohm_m_s": {"600 K": 0.00067, "900 K": 0.022}, "undoped_conductivity_over_relaxation_time_by_axis_1e18_per_ohm_m_s": {"a": {"600 K": 0.00084, "900 K": 0.028}, "c": {"600 K": 0.00033, "900 K": 0.011}}, "undoped_carriers_of_each_sign_per_cm3": {"600 K": 5700000000000000.0, "900 K": 2e+17}, "fermi_level_above_the_conduction_band_bottom_eV": {"300 K": [-0.05, 0.02, 0.19, null], "600 K": [-0.15, -0.02, 0.17, null], "900 K": [-0.27, -0.09, 0.15, null]}, "conductivity_mass_in_electron_masses": {"300 K": [0.38, 0.38, 0.4, null], "600 K": [0.39, 0.39, 0.4, null], "900 K": [0.4, 0.4, 0.41, null]}, "seebeck_mass_in_electron_masses": {"300 K": [0.41, 0.41, 0.41, null], "600 K": [0.41, 0.41, 0.41, null], "900 K": [0.41, 0.41, 0.41, null]}, "highest_power_factor_over_relaxation_time_1e10_W_per_m_K2_s": {"300 K": 2.9, "600 K": 8.0, "900 K": 14}, "doping_at_that_power_factor_per_cm3": {"300 K": 2e+19, "600 K": 6e+19, "900 K": 1e+20}, "seebeck_coefficient_at_that_power_factor_microvolt_per_K": {"300 K": -135, "600 K": -133, "900 K": -139}, "gap_of_these_bands_eV": 0.89}, "ground_state": {"method": "r²SCAN+rVV10", "program": "dft", "energy_above_hull_meV_per_atom": 0, "magnetic_order": "none"}, "notes_on_the_results": {"notes": ["HSE06's levels were calculated at every k-point. A rough fit to them, from r²SCAN's bands, served only to choose the first of those k-points.", "The bands have a gap of 0.89 eV, against a gap of 0.69 eV in r²SCAN with spin–orbit coupling. HSE06 places f bands only roughly, so these results would be unreliable if the narrow f bands of La lay near a band edge, which this calculation doesn't tell.", "Within 0.3 eV of their bottom, the conduction bands have minima at Γ (one valley).", "The sums count the calculated bands' states within 1.2 eV of the band edges, with BoltzTraP2's limit on the Fermi function's argument (fd._FD_XMAX) set to 60. For the second set, our script finds the mean squared velocity at each energy in bins of 0.005 meV, on up to eight randomly shifted k-meshes.", "BoltzTraP2 interpolated the bands from 166 k-points that symmetry leaves distinct, and misses further points near the edges by about 1 meV. The crystal's lattice planes lie up to 8.3 Å apart, so each k-point near a band edge was put on a line of 12 across the zone, at right angles to those planes. As a check, the sums were repeated with lines of half as many, and with a Fourier series that is smoother from one line to the next, each time with other random shifts. That changes the given tables of Seebeck coefficients and conductivities by 1% or less, with a coefficient's size taken as at least 86 μV/K and at most 500.", "The undoped crystal's own electrons and holes change the coefficient by 10 μV/K or more up to 10¹⁸ per cm³ at 900 K, and the second set's often at heavier doping and lower temperature too. Those values hang on the gap, and on giving electrons and holes the same relaxation time.", "The undoped values hang on the gap, and the coefficient above all on the assumption that electrons and holes have the same relaxation time. At 600 K they hold only for a perfect crystal, since a real one's defects can outnumber so few carriers. At 300 K so few carriers cross the gap that they aren't given.", "A null Seebeck coefficient at one doping is where the Fermi level would lie over 0.5 eV beyond the gap, which wasn't calculated.", "The remaining notes are on the crystal's structure and ground state.", "At its size, the gap in r²SCAN+rVV10 is typically 20 to 40% too narrow, by our tests, and can be under half the real one."]}, "run_times": {"this_property": ["r²SCAN single point, 2 runs (6 atoms): 5 s (75 k-points) and 8 s (216 k-points) on 4 vCPUs (AMD EPYC).", "r²SCAN single point with band energies, 2 runs (6 atoms, 128 k-points): 8 s (bands at 3 k-points) and 12 s (bands at 91 k-points) on 4 vCPUs (AMD EPYC).", "r²SCAN+SOC single point with band energies, 3 runs (6 atoms, 100 k-points): from 8 s (bands at 32 k-points) to 11 s (bands at 39 k-points) on 16 vCPUs (AMD EPYC), summing to 27 s.", "r²SCAN+SOC single point with band energies, 3 runs (6 atoms, 100 k-points): from 15 s (bands at 4 k-points) to 17 s (bands at 10 k-points) on 4 vCPUs (AMD EPYC), summing to 48 s.", "Gaussian-process model of a hybrid's correction to the bands, 4 runs: 1 to 2 s each on 4 vCPUs (AMD EPYC), summing to 5 s.", "HSE06+SOC single point with band energies, 3 runs (6 atoms, 32 k-points, light settings): from 45 s (bands at 13 k-points) to 58 s (bands at 26 k-points) on 16 vCPUs (AMD EPYC), summing to 2.6 min.", "HSE06+SOC single point with band energies, 2 runs (6 atoms, 32 k-points, light settings): 8.3 min (bands at 90 k-points) and 12 min (bands at 102 k-points) on 16 vCPUs (Intel Xeon).", "BoltzTraP2, band interpolation and Boltzmann transport, 3 runs (6 atoms, 5 bands): from 8 s to 12 s (both of those: 166 irreducible k-points) on 4 vCPUs (AMD EPYC), summing to 30 s.", "BoltzTraP2, band interpolation and search for valleys (6 atoms, 5 bands, 74 irreducible k-points): 4 s on 4 vCPUs (AMD EPYC).", "Together these used 6.5 vCPU-hours."]}}